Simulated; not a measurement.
{"formula": "C8H5ClN2O6", "space_group": "P-1", "property": "orbital make-up of the electronic states", "method": {"name": "r²SCAN+rVV10, with Löwdin's projections of the states", "program": "our DFT code", "known_error": "In our tests on 61 crystals, our DFT code and VASP agreed within 0.05 eV on a centre and 1 point on a share nine times in ten, but another choice of orbitals often changes a share by 10 to 60% of itself, and typically moves a centre by 0.1 eV, or by 0.3 for an early metal's d and 0.7 for a metal's p."}, "notes": ["Our DFT code projects the states on free atoms' orbitals, made orthogonal by Löwdin's method, and our own script averages over energy, so counts and shares are approximate.", "A shell's centre is the mean energy of the middle 80% of its filled states, over all its element's atoms, and its marks are the means around their 10% and 90% points. Its count includes its share of the bonds, so a formally empty shell has one too.", "What a shell has below the lowest energy that is counted, as in the 2s bands of N, O and F, is left out, so its count can be short.", "Energies are from the valence-band top, and states are counted down to −12 eV. A shell may have gaps between its marks, so its centre is a mean and needn't be a level. Weight in a distant band can pull a mark far out, and the centre too.", "The shares of the highest filled and the lowest empty state are means over any states that are degenerate with them. Those within 0.3 eV can differ, since a flatter band nearby can outweigh that state.", "The rest of the states lies in shells that aren't named, such as most elements' outer s, or in no orbital, as between the atoms.", "The remaining notes are on the crystal's structure and ground state.", "In a crystal of molecules, the gap in r²SCAN+rVV10 was typically 35 to 45% narrower than by G₀W₀ in our tests."], "values": {"filled_shells": {"C 2p": {"electrons_per_atom": 2.5, "centre_eV": -4.55, "lower_mark_eV": -8.8, "upper_mark_eV": -0.8}, "H 1s": {"electrons_per_atom": 0.7, "centre_eV": -4.77, "lower_mark_eV": -9.6, "upper_mark_eV": -1.7}, "O 2p": {"electrons_per_atom": 4.4, "centre_eV": -3.0, "lower_mark_eV": -7.6, "upper_mark_eV": -0.4}, "N 2p": {"electrons_per_atom": 1.9, "centre_eV": -7.29, "lower_mark_eV": -8.6, "upper_mark_eV": -5.9}, "Cl 3p": {"electrons_per_atom": 5.0, "centre_eV": -2.83, "lower_mark_eV": -6.4, "upper_mark_eV": -0.7}}, "shares_within_0.3_eV_of_the_valence_band_top_percent": {"O 2p": 58, "C 2p": 32, "Cl 3p": 7, "the rest": 2}, "shares_within_0.3_eV_of_the_conduction_band_bottom_percent": {"O 2p": 41, "C 2p": 30, "N 2p": 24, "Cl 3p": 2, "the rest": 3}, "shares_of_the_highest_filled_state_percent": {"C 2p": 44, "O 2p": 42, "Cl 3p": 12, "the rest": 1}, "shares_of_the_lowest_empty_state_percent": {"O 2p": 42, "C 2p": 28, "N 2p": 26, "Cl 3p": 1, "the rest": 2}}, "structure": {"cell": {"a": 4.744, "b": 9.321, "c": 11.228, "alpha": 73.33, "beta": 87.3, "gamma": 87.13}, "sites": [["C", "2i", -0.0023, 0.3063, 0.3784], ["C", "2i", 0.0592, 0.456, 0.3186], ["C", "2i", 0.0795, 0.476, 0.7911], ["C", "2i", 0.1911, 0.7692, 0.6702], ["C", "2i", 0.2707, 0.5476, 0.8404], ["C", "2i", 0.2748, 0.0002, 0.169], ["C", "2i", 0.3253, 0.6965, 0.7796], ["C", "2i", 0.4643, 0.2283, 0.1671], ["H", "2i", 0.0587, 0.0337, 0.1889], ["H", "2i", 0.2303, 0.8849, 0.6216], ["H", "2i", 0.3192, 0.8832, 0.2168], ["H", "2i", 0.3113, 0.0232, 0.0689], ["H", "2i", 0.3735, 0.4875, 0.9253], ["O", "2i", 0.0116, 0.881, 0.4372], ["O", "2i", 0.1929, 0.2235, 0.8406], ["O", "2i", 0.1897, 0.7038, 0.0755], ["O", "2i", 0.3038, 0.296, 0.0873], ["O", "2i", 0.3554, 0.2563, 0.5197], ["O", "2i", 0.4711, 0.081, 0.218], ["N", "2i", 0.023, 0.3184, 0.8576], ["N", "2i", 0.1237, 0.2216, 0.4959], ["Cl", "2i", 0.2749, 0.5613, 0.3746]], "relaxed_in": "r²SCAN+rVV10", "starting_structure": "a measured one from the Crystallography Open Database"}, "ground_state": {"method": "r²SCAN+rVV10", "program": "our DFT code", "energy_above_hull_meV_per_atom": 556, "magnetic_order": "none"}, "run_times": {"this_property": ["Our DFT code, r²SCAN+rVV10 single point with density of states (44 atoms, 54 k-points, 504-point k-mesh for the density of states): 92 s on 16 vCPUs (AMD EPYC)."]}}